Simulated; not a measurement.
{"step": "AlHI2* → AlHI* + I*", "face": "Al₃Ta(110)", "about": "Part of a network of reactions for the thermal atomic layer deposition of Al3Ta on itself. The slab was cut from the crystal at rev-vdW-DF2's lattice (a = 3.846, c = 8.550 Å), and is 8.1 Å thick, with its lowest 57% of atoms held and Al outermost. In rev-vdW-DF2 it had the lowest surface energy of 23 endings of 9 low-index faces that aren't polar, each in its smallest cell, at chemical potentials midway between those of the film's equilibria with its two neighbouring solids. In rev-vdW-DF2's tests of this slab with Cl, CO and an adatom, a finer k-mesh than the energies' moved an energy of adsorption by up to 0.01 eV (0.7%), a wider cell (where the site was the same) by 0.01 eV (0.6%), and more held layers by 0.04 eV (2.3%), where the percentages are of those energies' mean size.", "method": "Plane-wave PAW DFT in our DFT code. rev-vdW-DF2 made the structures and vibrations, from starts that learned potentials proposed, and r²SCAN+rVV10, optB88-vdW and RPBE are single points on those structures. optB88-vdW is close kin to rev-vdW-DF2, so their agreement shows little, and RPBE has no dispersion, so it binds large fragments too weakly. A star marks what is adsorbed. Each fragment is alone in its cell on a clean face, where a film that grows is crowded and rough. Energies are electronic, with no zero-point energy unless they say so. The slab is Al66Ta18, with its lowest 48 atoms held, in a cell of 1.40 nm² by 25 Å, with a dipole correction. Its k-mesh is 2×2 shifted for structures and 3×3 for energies, which are extrapolated from a Gaussian smearing of 0.2 eV. Each energy had a search for lower electronic states. rev-vdW-DF2's also tested for a magnet, and the other methods have spin only where it found one. Wavenumbers are with the slab held still, so by the reduced mass the stretch of a bond to one of its atoms is too low, by up to about half where that atom is much the lighter. Reactants and products are each at their lowest found, and apart, from runs that aren't among those timed here. Free molecules and solids were relaxed in rev-vdW-DF2 too, in cells and meshes of their own, and each method has one cutoff for them and the slab. Atoms count as bonded within 1.22 times the sum of their covalent radii plus 0.1 Å, and hollows of different stacking aren't told apart.", "search": "The learned potential PET-MAD began 18 scans and 40 guesses with the bonds half made, and refined the lowest, which it also tried at 24 other places. Another learned potential climbed from 32 copies of the lowest tops. DFT tried 2 of the lowest paths, and a lower one may exist. Moves between sites and conformers are taken to be faster than the step. One calculator jumped between all these structures, which is the likely cause of any warning on its trajectory's energy.", "known_errors": ["Against 15 barriers of small molecules on Ru, Rh, Ir and NiAl, derived from measurements (three are those of functionals that match molecular beams, one of them RPBE), the mean absolute error was 0.41 eV (46% of the mean size) in rev-vdW-DF2, 0.50 (55%) in r²SCAN+rVV10, 0.35 (39%) in optB88-vdW and 0.16 (18%) in RPBE. On average rev-vdW-DF2 put the 7 from the gas 0.56 eV (77%) too low, the 5 splittings on the surface 0.29 eV (31%) too low and the 3 recombinations 0.28 eV (22%) too high. In rev-vdW-DF2, 29 differences between them of over 0.2 eV (0.87 on average) were 58% off, and 86% had the right sign. So rev-vdW-DF2 missed our pass mark (0.2 eV and 25%, with differences under 50% off and 85% right in sign). RPBE met it. Trends between faces are barely tested. No measured case had a halogen, a precursor or a large ligand, or was on Mo or a silicide.", "In all 26 whole reactions that were checked against tabulated enthalpies (of metal halides, carbonyls and RuO₄), all four methods put the way from the gaseous precursor to the film too far uphill, by a mean 1.6 to 1.9 eV a molecule (47% to 57% of the mean size). Their spread doesn't show this error, and how it's shared among the steps is unknown.", "A random 162 steps were searched again on PET-MAD alone, about three times as hard and from another seed. In rev-vdW-DF2 its top was over 0.1 eV lower (about 14% of a typical barrier) in 24, and that much higher in 11. Only 10 of the lower ones were converged saddles that lead to the products, and those were at most 0.5 eV lower.", "As a test of the program alone, VASP made r²SCAN+rVV10 single points on the same structures for 1099 steps of smaller fragments without spin. Its barriers differed from our DFT code's by a mean 0.004 eV (0.6% of their mean size), and by at most 0.03."], "outcome": "The top is a saddle that was converged on DFT's forces, with a negative curvature along its mode. DFT relaxations from its two sides gave the structures before and after it. Those could stop at 0.05 eV/Å, so either may be a shelf and no true minimum.", "top_above_the_reactants_eV": {"rev-vdW-DF2": 0.51, "r²SCAN+rVV10": 0.6, "optB88-vdW": 0.52, "RPBE": 0.55, "range": "0.09 eV, 17% of their mean size (0.09 eV without RPBE)"}, "top_above_the_free_molecule_eV": {"rev-vdW-DF2": -2.03, "r²SCAN+rVV10": -2.13, "optB88-vdW": -1.96, "RPBE": -1.17, "range": "0.96 eV, 53% of their mean size (0.17 eV without RPBE)", "signs": "agree"}, "reaction_energy_eV": {"rev-vdW-DF2": 0.51, "r²SCAN+rVV10": 0.57, "optB88-vdW": 0.49, "RPBE": 0.4, "range": "0.17 eV, 35% of their mean size (0.08 eV without RPBE)", "signs": "agree"}, "rates": {"about": "By transition-state theory, at kT/h over the highest in free energy of the top and the two sides, with no tunnelling, diffusion or count of equivalent paths. Where two fragments meet, a constant is per site, and is to be multiplied by both coverages. The adsorbate's atoms vibrate harmonically on a rigid slab, with imaginary modes and those under 50 cm⁻¹ raised to that, which understates the entropy of what is loosely bound.", "°C": [200, 300, 400], "forward": {"rev-vdW-DF2_zero_point_change_to_the_top_eV": -0.02, "rev-vdW-DF2_prefactor_over_the_top_at_300_°C_per_s": "2.9e+12", "log10_rate_constant_per_s": {"rev-vdW-DF2": [7.3, 8.2, 8.9], "r²SCAN+rVV10": [6.3, 7.4, 8.2], "optB88-vdW": [7.2, 8.1, 8.8], "RPBE": [6.8, 7.8, 8.5], "range": [1.0, 0.8, 0.7], "range_without_RPBE": [1.0, 0.8, 0.7]}}, "backward": {"rev-vdW-DF2_zero_point_change_to_the_top_eV": -0.01, "rev-vdW-DF2_prefactor_over_the_top_at_300_°C_per_s": "1.5e+12", "log10_rate_constant_per_s": {"rev-vdW-DF2": [12.3, 12.3, 12.2], "r²SCAN+rVV10": [12.0, 12.0, 12.0], "optB88-vdW": [12.0, 12.0, 12.1], "RPBE": [10.6, 10.9, 11.1], "range": [1.7, 1.4, 1.1], "range_without_RPBE": [0.3, 0.3, 0.2]}}, "from_the_gas": {"about": "Of an ideal gas that is trapped at every collision, and then either leaves or takes this step, on 15 sites a nm².", "collisions_per_site_and_s_at_10_Pa": [4800.0, 4400.0, 4000.0], "log10_chance_per_collision": {"rev-vdW-DF2": [0.0, 0.0, 0.0], "r²SCAN+rVV10": [0.0, 0.0, 0.0], "optB88-vdW": [0.0, 0.0, 0.0], "RPBE": [0.0, 0.0, 0.0], "range": [0.0, 0.0, 0.0], "range_without_RPBE": [0.0, 0.0, 0.0]}}}, "in_rev-vdW-DF2": {"apart": {"AlHI2*": "Al to 3 Al and 1 Ta; H to 1 Al; I to 1 Al (×2)", "AlHI*": "Al to 3 Al and 1 Ta; H to 1 Al", "I*": "I to 2 Al"}, "along_the_path": {"before": {"eV_against_the_top_on_the_structures_mesh": -0.5, "parting_Al1–I3_Å": 2.66, "bonded": "Al to 3 Al and 1 Ta; H to 1 Al; I to 1 Al (×2)"}, "top": {"eV_against_the_top_on_the_structures_mesh": 0.0, "parting_Al1–I3_Å": 3.48, "bonded": "Al to 4 Al and 1 Ta; H to 1 Al; I to 2 Al; I to 1 Al"}, "after": {"eV_against_the_top_on_the_structures_mesh": -0.02, "parting_Al1–I3_Å": 3.98, "bonded": "Al to 3 Al and 1 Ta; H to 1 Al; I to 2 Al; I to 1 Al"}}, "at_the_top": {"bonds_to_the_slab_Å": {"Al1–Al(s)": [2.62, 2.88, 2.98, 3.17], "Al1–Ta(s)": [2.62], "H2–Al(s)": [1.81], "I3–Al(s)": [2.77, 3.11], "I4–Al(s)": [3.03]}, "own_bonds_Å": {"Al1–H2": 1.77, "Al1–I4": 2.62}, "bader_charge_e": -1.12, "bader_charges_e": {"Al1": 1.09, "H2": -0.85, "I3": -0.68, "I4": -0.68}, "work_function_eV": {"clean": 4.01, "with_it": 4.34}, "d_band_centre_of_the_bonded_atoms_when_clean_eV": 0.47, "largest_move_of_a_slab_atom_Å": 0.18, "wavenumbers_cm-1": "28i 31 35 49 73 96 149 233 334 506 993 1255", "structure_Å": "Al1 0.00 0.00 1.33; H2 -0.77 1.52 1.81; I3 2.75 -1.72 2.58; I4 -1.31 -1.59 2.96; Ta(s) 0.39 -0.18 -1.26; Al(s) -1.04 2.07 0.12; Al(s) 1.75 -2.33 0.07; Al(s) 1.78 1.96 -0.04; Al(s) -1.02 -2.37 0.04; Al(s) 4.47 -2.31 0.06"}}, "notes": ["No barrier was sought between the gas and its adsorbed state."], "run_times": ["a search for a fragment's poses with the learned potential PET-MAD (88 atoms): 465 s on 16 vCPUs (AMD EPYC).", "a search for a step's saddles with the learned potential PET-MAD (88 atoms): 1,061 s on 16 vCPUs (Intel Xeon).", "rev-vdW-DF2 search for a saddle and its ends in our DFT code, with the learned potential PET-MAD choosing the steps (88 atoms): 682 s on 16 vCPUs (Intel Xeon).", "rev-vdW-DF2 relaxation of a slab in our DFT code (84 atoms): 35 s on 16 vCPUs (AMD EPYC).", "rev-vdW-DF2 single point on a slab in our DFT code, with a search for lower electronic states, 3 runs (84 to 88 atoms): 18 to 240 s each on 16 vCPUs (AMD EPYC).", "r²SCAN+rVV10 single point on a slab in our DFT code, with a search for lower electronic states, 2 runs (84 to 88 atoms): 126 to 146 s each on 16 vCPUs (AMD EPYC).", "optB88-vdW single point on a slab in our DFT code, with a search for lower electronic states, 2 runs (84 to 88 atoms): 29 to 66 s each on 16 vCPUs (AMD EPYC).", "RPBE single point on a slab in our DFT code, with a search for lower electronic states, 2 runs (84 to 88 atoms): 28 to 46 s each on 16 vCPUs (AMD EPYC).", "searches for saddles and their ends with a learned potential, and not DFT (88 atoms): 9 s on one shared H100.", "rev-vdW-DF2 force constants of an adsorbate by finite differences in our DFT code (88 atoms): 669 s on 16 vCPUs (Intel Xeon)."]}